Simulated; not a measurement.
{"formula": "Sc4ZrN4", "space_group": "I4/m", "property": "phonon spectrum", "method": {"name": "harmonic phonons by finite displacements in r²SCAN", "program": "The DFT code for the forces and phonopy 4.13 for the interpolation, with our own scripts for the force constants and sums", "known_error": "In our tests on crystals that r²SCAN makes metals without moments, the entropy at 298 K was typically 2% from the measured one and at worst 13% too low (13 crystals), the highest optical frequency at Γ, without any longitudinal shift, typically 4% and at worst 14% (14), and the zone's boundary wasn't tested."}, "notes": ["The force constants are from frozen waves at 8 distinct wavevectors, on a superlattice that is at least 14 Å across.", "The electrons are smeared by 0.15 eV, which weakens any anomaly that comes from the Fermi surface.", "The sums over the modes are given whether or not the crystal survives to each temperature, and leave out anharmonicity, thermal expansion and the electrons' part.", "The k-points can move a metal's low modes far: in our tests a denser mesh raised one by half in one metal, and made a large imaginary one real in another.", "An instability that the Fermi surface causes between the calculated wavevectors could be missed, as could a weak one to a uniform strain.", "The Debye temperature is that of a Debye spectrum with the same mean frequency, and can lie far from the usual one, which rests on the sound waves.", "The dispersion's lines are in the reciprocal axes of the conventional cell, and run from Γ up to the wave that doubles the primitive cell. A point with * is interpolated, which is least sure for the lowest branches, and can make a real mode imaginary.", "Wavevectors q are in the reciprocal axes of the conventional cell. After ≡ comes the shortest equivalent one."], "values": {"has_imaginary_modes": false, "highest_frequency_cm-1": 572, "optical_frequencies_at_gamma_cm-1": [194, 223, 223, 257, 282, 284, 284, 298, 323, 327, 327, 329, 425, 425, 442, 447, 450, 452, 452, 492, 514, 514, 536, 541], "frequencies_at_zone_boundary_cm-1": {"q = (1/2, 0, 1/2)": [123, 167, 170, 216, 220, 224, 235, 242, 266, 270, 281, 316, 318, 351, 373, 421, 431, 436, 452, 460, 476, 487, 489, 513, 526, 547, 563], "q = (1/2, 1/2, 0)": [143, 146, 153, 162, 186, 239, 241, 247, 273, 277, 293, 309, 311, 319, 336, 417, 430, 437, 440, 442, 445, 453, 468, 483, 491, 532, 547], "q = (0, 0, 1) ≡ (1, 0, 0)": [157, 178, 178, 206, 222, 225, 225, 229, 257, 257, 283, 308, 308, 308, 330, 432, 432, 441, 442, 442, 446, 447, 483, 492, 501, 501, 549]}, "dispersion_cm-1": {"(ζ, 0, 0)": {"ζ = 0": [0, 0, 0, 194, 223, 223, 257, 282, 284, 284, 298, 323, 327, 327, 329, 425, 425, 442, 447, 450, 452, 452, 492, 514, 514, 536, 541], "ζ = 1/2*": [114, 114, 164, 189, 198, 218, 251, 253, 274, 283, 296, 306, 318, 319, 330, 416, 433, 440, 445, 445, 451, 462, 472, 491, 513, 522, 545], "ζ = 1": [157, 178, 178, 206, 222, 225, 225, 229, 257, 257, 283, 308, 308, 308, 330, 432, 432, 441, 442, 442, 446, 447, 483, 492, 501, 501, 549]}, "(ζ, ζ, 0)": {"ζ = 0": [0, 0, 0, 194, 223, 223, 257, 282, 284, 284, 298, 323, 327, 327, 329, 425, 425, 442, 447, 450, 452, 452, 492, 514, 514, 536, 541], "ζ = 1/4*": [83, 84, 128, 189, 197, 220, 259, 261, 289, 293, 298, 308, 310, 322, 337, 417, 432, 440, 444, 447, 452, 461, 461, 497, 519, 531, 544], "ζ = 1/2": [143, 146, 153, 162, 186, 239, 241, 247, 273, 277, 293, 309, 311, 319, 336, 417, 430, 437, 440, 442, 445, 453, 468, 483, 491, 532, 547]}, "(0, 0, ζ)": {"ζ = 0": [0, 0, 0, 194, 223, 223, 257, 282, 284, 284, 298, 323, 327, 327, 329, 425, 425, 442, 447, 450, 452, 452, 492, 514, 514, 536, 541], "ζ = 1/2*": [134, 162, 162, 222, 222, 230, 240, 240, 254, 260, 266, 321, 353, 353, 358, 420, 420, 441, 444, 463, 470, 470, 488, 532, 532, 539, 571], "ζ = 1": [157, 178, 178, 206, 222, 225, 225, 229, 257, 257, 283, 308, 308, 308, 330, 432, 432, 441, 442, 442, 446, 447, 483, 492, 501, 501, 549]}}, "density_of_states": {"bin_width_cm-1": 40, "percent_of_modes": [0, 0, 2, 5, 7, 10, 13, 10, 8, 1, 11, 16, 9, 8, 1]}, "mean_frequency_cm-1": 348, "mean_frequency_by_element_cm-1": {"Sc": 275, "Zr": 187, "N": 463}, "debye_temperature_of_the_mean_frequency_K": 668, "widest_gap_cm-1": 40, "branch_groups": [{"branches": 15, "range_cm-1": [0, 373], "kinetic_energy_percent": {"Sc": 76, "Zr": 20}}, {"branches": 12, "range_cm-1": [413, 572], "kinetic_energy_percent": {"N": 94}}], "zero_point_energy_meV_per_atom": 64.8, "vibrational_free_energy_meV_per_atom": {"50 K": 65, "100 K": 64, "200 K": 58, "298 K": 44, "600 K": -36, "1000 K": -197}, "vibrational_entropy_J_per_K_mol_atoms": {"50 K": 0.4, "100 K": 2.7, "200 K": 10.0, "298 K": 17.0, "600 K": 32.3, "1000 K": 44.5}, "isochoric_heat_capacity_J_per_K_mol_atoms": {"50 K": 1.3, "100 K": 6.2, "200 K": 15.2, "298 K": 19.5, "600 K": 23.4, "1000 K": 24.4}, "isochoric_specific_heat_at_298_K_J_per_g_K": 0.537, "mean_on_site_force_constant_N_per_m": {"Sc": 214, "Zr": 215, "N": 181}, "rms_displacement_along_one_axis_at_298_K_Å": {"Sc": 0.057, "Zr": 0.058, "N": 0.064}, "rms_displacement_along_one_axis_at_0_K_Å": {"Sc": 0.039, "Zr": 0.033, "N": 0.052}, "rms_displacement_by_axis_at_298_K_Å": {"Sc": {"c": 0.056, "perpendicular to c": 0.057}, "Zr": {"c": 0.067, "perpendicular to c": 0.054}, "N": {"c": 0.064, "perpendicular to c": 0.064}}}, "structure": {"cell": {"a": 7.193, "c": 4.499}, "sites": [["Sc", "8h", 0.1865, 0.3908, 0], ["Zr", "2a", 0, 0, 0], ["N", "8h", 0.0983, 0.7033, 0]], "relaxed_in": "r²SCAN", "starting_structure": "a calculated one from the Alexandria database"}, "ground_state": {"method": "r²SCAN", "program": "dft", "energy_above_hull_meV_per_atom": 52, "magnetic_order": "none"}, "notes_on_the_results": {"notes": ["The zone's boundary is listed only where a wave doubles the cell. The softest mode there has 85% of its kinetic energy on Zr and 12% on Sc, and moves the atoms mostly along c. Zr moves furthest."]}, "run_times": {"this_property": ["r²SCAN single point (9 atoms, 768 k-points): 36 s on 4 vCPUs (Intel Xeon).", "r²SCAN single point, 73 runs: from 18 s (9 atoms, 768 k-points) to 6.6 min (54 atoms, 128 k-points) on 16 vCPUs, summing to 2.2 h.", "phonopy, phonon spectrum and thermal properties from given force constants (9 atoms): 3 s on 4 vCPUs (AMD EPYC).", "phonopy, phonon density of states from given force constants (9 atoms): 2 s on 4 vCPUs (AMD EPYC).", "phonopy, phonon dispersion from given force constants (9 atoms): 2 s on 4 vCPUs (AMD EPYC).", "Together these used 36 vCPU-hours."]}}